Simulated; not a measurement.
{"formula": "GaAlO3", "space_group": "R32", "property": "barrier to an ion's migration", "of": {"ion": "Al", "charge": 3, "mechanism": "vacancy", "path": "the easiest"}, "method": {"name": "HSE06 in a supercell, on paths from nudged elastic bands in the learned potential PET-MAD", "program": "Our DFT code, with UPET 0.3.1 and ASE 3.30 for the paths", "known_error": "In our tests on 21 barriers of charged defects in insulators, nearly all of them vacancies, HSE06 missed the measured one by 0.16 eV on average and was too low in 17, where r²SCAN missed by 0.13 eV; none of those had a charge of over 2, for which supercells err more."}, "notes": ["The barrier is the least energy, above the lowest form of one isolated vacancy, at which the hops that were found join into an endless path. The energy to make the vacancy, its binding to other defects, and zero-point motion are left out.", "The potential's own figures and the size corrections come from structures that the learned potential PET-MAD relaxed and DFT didn't. The potential was trained on r²SCAN, and has no notion of charge.", "Each energy has its own size correction, for the strain between the defect and its periodic copies, which the potential finds in a cell of 320 atoms. By a sum over point charges, the charge's interaction with its copies makes the barrier too high by about 1.5 eV divided by the static permittivity, which wasn't calculated.", "HSE06 samples the supercell's whole zone with one special k-point.", "The search follows a limited number of forms and hops, and can miss a lower path.", "Fixed settings of the search for hops, unless a run says otherwise: BFGS relaxes the defect's forms to 0.015 eV/Å or for 150 steps, whichever comes first. Each hop is first relaxed halfway along, in up to 5 of the roomiest ways past the atoms in between. Only hops that may bear on a barrier, and a few more, get a band, by one of those ways. Another way gets one only if its middle lies below that band's top, so a lower way can be missed. A band starts with 5 to 9 images between its ends, and has springs of 1 eV/Å² and the improved tangent. FIRE moves it to 0.3 eV/Å or for 25 steps, and then, with its top image climbing and looser limits for the others, to 0.04 eV/Å or for 80 steps. A band that passes a resting place is split there. A top image that hasn't settled is then moved on its own, by BFGS. A hop is given up if its ends relax to other places, if over 0.12 eV/Å is left on its top image, or if an atom jumps over 2.2 Å between images. In a larger cell BFGS relaxes each form and saddle to 0.01 eV/Å or for 110 steps, with a saddle kept from moving along its band. Any band still running 120 minutes into the search is stopped, and so is any relaxation at 180 minutes.", "Fixed settings of DFT's correction of a hop: it takes up to 10 quasi-Newton steps, which start from the potential's force constants and move no atom over 0.2 Å. They end once the next is predicted to change the energy by under 0.02 eV, or 0.06 after the last that is allowed, and that change is added. A saddle whose first forces reach 0.15 eV/Å (rms) is also tested by a step off it, if any step is left. HSE06 takes its own such steps after the semilocal functional's, from that one's geometry and force constants wherever it has settled the cell.", "The remaining notes are on the crystal's structure and ground state.", "The gap in r²SCAN is typically 20 to 30% too narrow, by our tests."], "caution": "Some of these results are doubtful; see the notes after them.", "structure": {"cell": {"a": 4.876, "c": 13.212}, "sites": [["Ga", "6c", 0, 0, 0.1043], ["Al", "6c", 0, 0, 0.3971], ["O", "9d", 0.3165, 0, 0], ["O", "9e", 0.7055, 0, 0.5]], "relaxed_in": "r²SCAN", "starting_structure": "an ordered model of a disordered alloy, made by putting other elements into a structure from the Materials Project or the Crystallography Open Database and relaxing it with the learned potential PET-OMat"}, "values": {"barrier_by_its_own_sites_alone_eV": 1.52, "path_crosses_the_crystal": "in the ab plane", "hops_calculated_in_DFT": [{"between": "two Al sites", "length_Å": 3.28, "saddle_above_the_lowest_form_eV": 1.52}], "neighbours_of_the_moving_ion": {"at_the_limiting_saddle": "3 O at 1.66 to 1.79 Å", "nearest_other_atom_there": "O at 2.20 Å", "nearest_O_there_had_they_not_moved": "1.45 to 1.78 Å", "nearest_O_when_it_is_on_its_lattice_site": "6 at 1.87 to 1.98 Å"}, "size_correction_in_the_barrier_eV": -0.28, "by_the_learned_potential_alone": {"barrier_by_its_own_sites_alone_eV": 1.57, "energies_along_the_limiting_hop_without_size_correction_eV": [0.0, 0.87, 1.85, 1.63, 1.54, 1.62, 1.85, 0.89, 0.01], "limiting_hop_bows_by_Å": 0.5}}, "ground_state": {"method": "r²SCAN", "program": "our DFT code", "energy_above_hull_meV_per_atom": 20, "magnetic_order": "none"}, "repeats": [{"of": "a search for hops corrected in HSE06", "report": ["Barrier for Al by vacancies, with the same supercell's vacancy and saddle calculated again in HSE06 by VASP, and not relaxed again: 1.53 eV. The barrier includes the same −0.28 eV for the cell's size, from structures that the potential relaxed and DFT didn't. Whether the vacancy gives up its charge to the crystal's bands was tested only in our DFT code.", "Only the energies of the lowest vacancy and the limiting saddle were repeated, at one k-point, on our DFT code's structures. The hops, and any correction for the cell's size, come from structures that the potential relaxed and DFT didn't."]}], "notes_on_the_results": {"notes": ["Only hops between Al's own sites were tried, and the limiting one is 3.28 Å long, while Ga has like sites 2.87 Å from them. A path by way of those is probably lower, so this needn't be Al's real barrier. In three zinc-blende alloys, an ion's barrier by such long hops was 1.7 to 2.3 times that by short ones, at a composition where it had most of the sites.", "The supercell has 80 atoms and repeats every 9.8 Å, with the crystal's lattice held. The vacancy is made by removing Al³⁺, against a uniform background charge, so no polaron goes with it. A real vacancy may take a lower charge than that. The lattice is r²SCAN's, and HSE06's own could give another barrier. The potential has no notion of charge, so its own energies may be those of another charge.", "In the potential, and before any correction for the cell's size, the limiting hop has a resting place on the way, 0.31 eV below the saddle.", "For comparison, r²SCAN by our DFT code puts the limiting saddle 1.53 eV above the same form of the vacancy, with the same correction for the cell's size, where HSE06 has 1.52.", "On the vacancy as r²SCAN had relaxed it, HSE06 found forces of 0.15 eV/Å (rms), and took 1 step, which moved atoms by up to 0.03 Å. On the saddle as r²SCAN had relaxed it, HSE06 found forces of 0.05 eV/Å (rms), for which the change from relaxing, under 0.02 eV, was only estimated.", "Of 2 candidate hops, the potential has a finished band for each. With no correction for the cell's size, it has the limiting hop's top at 1.85 eV. The lowest hop that this calculation left to the potential is one of 2.72 Å along c, with its top at 2.53 eV.", "HSE06's barrier was sought only for the easiest path. In the semilocal functional, the easiest path takes 1.53 eV, and joining hops into one network in all three directions takes 1.99 eV, by a calculation that rests partly on structures which only the potential relaxed.", "In the supercell the potential has 1.85 eV for the saddle that limits its own easiest path, and on the same structures, with no atom moved, a second potential, PET-OMat, has 2.02 eV."]}, "run_times": {"this_property": ["Our DFT code, HSE06 single point, 4 runs: from 8 s (10 atoms, 50 k-points) to 29 s (79 atoms, 1 k-point, charged cell) on 16 vCPUs (AMD EPYC), summing to 92 s.", "Our DFT code, r²SCAN single point, 11 runs: from 6 s (10 atoms, 50 k-points) to 22 s (79 atoms, 1 k-point, charged cell) on 4 vCPUs (AMD EPYC), summing to 3.5 min.", "The learned potential PET-MAD, relaxations and nudged elastic bands for a vacancy's hops, then single points of the smaller cell in PET-OMat (79 atoms, at least 2 paths, minima and saddles relaxed again with 319 atoms): 7.8 min on 16 vCPUs (AMD EPYC).", "The learned potential PET-MAD, finite-difference Hessian to precondition DFT's steps, 2 runs (79 atoms): 1.7 min each on 4 vCPUs (AMD EPYC).", "Together these used 3.0 vCPU-hours."]}}